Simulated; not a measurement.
{"formula": "ScAlCO", "space_group": "P6_3mc", "property": "elastic stiffness", "method": {"name": "r²SCAN, from the stresses under strains of about 1% with the atoms relaxed, at 0 K", "program": "dft", "known_error": "In our tests of r²SCAN on semiconductors and insulators without moments, the bulk modulus was typically 6% from the measured one (167 crystals), and the shear modulus 4%, mostly too high (57)."}, "notes": ["The constants are the independent ones, in Voigt's notation, with x along a and y in the plane of a and b.", "The first three moduli are a polycrystal's, as Hill's means of Reuss's and Voigt's bounds, and they give the sound speeds and the Debye temperature. The hydrostatic bulk modulus is a single crystal's, in the limit of zero pressure. The minimum conductivity is Cahill's estimate of what vibrations alone would carry in the same solid fully disordered, at high temperature, and isn't the crystal's.", "An elastically stable crystal can still have unstable vibrations.", "The remaining notes are on the crystal's structure and ground state.", "The gap in r²SCAN is typically 20 to 30% too narrow, by our tests."], "structure": {"cell": {"a": 3.244, "c": 10.176}, "sites": [["Sc", "2b", "1/3", "2/3", 0], ["Al", "2a", 0, 0, 0.2167], ["C", "2b", "1/3", "2/3", 0.6381], ["O", "2a", 0, 0, 0.3932]], "relaxed_in": "r²SCAN", "starting_structure": "a calculated one from the Materials Project"}, "values": {"bulk_modulus_GPa": 185, "shear_modulus_GPa": 128, "young_modulus_GPa": 312, "poisson_ratio": 0.22, "elastically_stable": true, "elastic_constants_GPa": {"C11": 361, "C12": 83.4, "C13": 101, "C33": 375, "C44": 116}, "density_g_per_cm3": 3.58, "hydrostatic_bulk_modulus_GPa": 185, "bulk_modulus_bounds_GPa": [185, 185], "shear_modulus_bounds_GPa": [128, 128], "universal_anisotropy_index": 0.04, "bulk_over_shear_modulus": 1.45, "young_moduli_along_x_y_z_GPa": [325, 325, 329], "linear_compressibilities_along_x_y_z_per_TPa": [1.87, 1.87, 1.66], "longitudinal_sound_speed_km_per_s": 9.97, "transverse_sound_speed_km_per_s": 5.98, "mean_sound_speed_km_per_s": 6.62, "debye_temperature_K": 870, "minimum_lattice_thermal_conductivity_W_per_m_K": 2.4}, "ground_state": {"method": "r²SCAN", "program": "dft", "energy_above_hull_meV_per_atom": 0, "magnetic_order": "none"}, "run_times": {"this_property": ["r²SCAN relaxation in a fixed cell for the elastic constants, 2 runs (8 atoms, 243 k-points, 5 steps): 20 to 21 s each on 4 vCPUs (Intel Xeon).", "r²SCAN relaxation in a fixed cell for the elastic constants, 2 runs (8 atoms, 243 k-points): 19 s (6 steps) and 22 s (5 steps) on 16 vCPUs.", "Together these used 14 vCPU-minutes."]}}